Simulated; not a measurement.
{"formula": "BaCoFeCmO6", "space_group": "Cm", "property": "band gap", "method": {"name": "HSE06, without phonons or spin–orbit coupling", "program": "dft"}, "notes": ["HSE06 exaggerates a metal's splitting of the spins, and can make a half-metal of one that really has no such gap, or no moments.", "The calculation keeps the crystal's symmetry, so it could miss a gap that needs orbitals or charges to order, or atoms to pair.", "The remaining notes are on the crystal's structure and ground state.", "Nearly all the compounds of Cm from which the hull is built are copies of like elements' compounds, so a missing competing phase is likelier than usual.", "r²SCAN+U can choose the wrong magnetic order, or give one to a crystal that really has none.", "With a U, an order of the d orbitals can distort a crystal far more than it really does."], "caution": "Some of these results are doubtful; see the notes after them.", "values": {"band_gap_eV": 0.0, "gap_of_one_spin_eV": 2.02, "sizes_of_the_largest_moments_within_atomic_spheres_μB": {"Cm": 6.62, "Fe": 3.62, "Co": 1.9}}, "structure": {"cell": {"a": 5.507, "b": 5.502, "c": 7.74, "beta": 90.03}, "sites": [["Ba", "2a", 0, 0, 0], ["Co", "2a", 0.4959, 0, 0.2488], ["Fe", "2a", 0.498, 0, 0.742], ["Cm", "2a", 0.99, 0, 0.488], ["O", "2a", 0.4987, 0, 0.9917], ["O", "2a", 0.5017, 0, 0.4957], ["O", "4b", 0.2482, 0.2514, 0.2723], ["O", "4b", 0.25, 0.2506, 0.7241]], "relaxed_in": "r²SCAN+U (U = 2.3 eV on Co and 2.5 eV on Fe)", "starting_structure": "a guess, made by putting other elements into another crystal's structure, with its cell estimated from like compounds, by learned potentials and a fit to DFT's volumes"}, "ground_state": {"method": "r²SCAN+U", "program": "dft", "energy_above_hull_meV_per_atom": 65, "band_gap_eV": 0.0, "band_gap_with_spin_orbit_eV": 0.0, "magnetic_order": "ferrimagnetic", "kind_of_order_is_decided_in_this_method": false}, "notes_on_the_results": {"notes": ["It is a half-metal in HSE06: the majority spin has a gap of 2.02 eV, with the Fermi level about 0.8 eV above the gap's lower edge.", "In r²SCAN+U it is a half-metal too.", "The remaining notes are on the crystal's structure and ground state.", "The crystal's relaxation began in space group P4mm with 10 atoms in the primitive cell, and didn't keep that symmetry.", "One compound that might be among its lowest competing phases, Ba₂Co₃FeCm₂O₁₂ (structure by analogy, space group Amm2, with 20 atoms in its primitive cell), went uncalculated, so the energy above the hull may be too low.", "The magnetic order is undecided, since the lowest states are too close to rank with confidence.", "The crystal comes out as a metal with its U, which suits insulators: a U favours moments, and an order of charges or orbitals that would open a gap can be missed.", "Spin–orbit coupling takes the ground state's density of states at the Fermi level from 0.12 to 0.23 per eV per atom."], "on_the_method": {"known_error": "In our tests HSE06 and r²SCAN disagreed on which magnets are half-metals, as on Co₂MnSi and Co₂FeSi, and we have no test of one spin's gap against measurement."}}, "run_times": {"this_property": ["HSE06 single point with band energies, 4 runs (10 atoms, 128 k-points, bands at 4 k-points, spin-polarised): 3.7 to 22 min each on 16 vCPUs, summing to 47 min.", "PBEsol+U single point, 7 runs (10 atoms, 18 k-points, spin-polarised): 17 to 39 s each on 4 vCPUs (Intel Xeon), summing to 3.1 min.", "PBEsol+U search for the lowest filling of the orbitals (10 atoms, 18 k-points, spin-polarised, light settings): 83 s on 4 vCPUs (Intel Xeon).", "Together these used 13 vCPU-hours."]}}